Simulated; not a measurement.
{"formula": "BaCaTe4", "space_group": "P4/nbm", "property": "point defect", "of": {"defect": "Br on Te's site"}, "method": {"name": "DD-RSH-CAM supercell at one k-point, with the atoms held where r²SCAN+rVV10 left them after a search in PBEsol, and corrected for its size", "program": "VASP 6.6.1, with our DFT code for the band gap and the permittivities, and pydefect 0.10.1 for the correction", "known_error": "Seventeen donors' levels were 0.19 eV from measured ones on average, but the six deeper than 0.1 eV were 0.4 off and the worst 1.7."}, "notes": ["Charges from +1 to −1 were calculated, in a supercell of 48 atoms whose images lie 13.0 Å apart. There, at one mean-value k-point, away from Γ, VASP relaxed eleven defect structures with PBEsol, and then, with r²SCAN+rVV10, the best at each charge that the defect held. A relaxation stops, often at its first step in the second functional, once it is predicted to gain under 4 meV more in the first or 8 meV in the second, and that gain is counted. One that runs out of steps may have up to 50 meV left. The size correction (after Kumagai and Oba) uses a static permittivity of 10.6 to 14.0 by axis.", "VASP then ran DD-RSH-CAM on four of the defect's structures and on the perfect cell, with the atoms held. Those are the states that were stable in r²SCAN or might become so, and the hybrid hasn't tested any other charge. The valence-band top is the perfect cell's highest level, moved by r²SCAN's step from its k-point to the true top, and the gap of 1.0 eV is DD-RSH-CAM's by our DFT code. These values leave out spin–orbit coupling, which narrows the ground state's gap by 0.05 eV. DD-RSH-CAM's share of exact exchange falls from 100% at short range to 12% at long range, which is the inverse of the crystal's electronic permittivity, and is half way between at 0.4 Å.", "Only the nearest neighbours are listed, so longer bonds may be left out."], "caution": "The crystal's structure or ground state is in some doubt; see the notes after the results.", "values": {"host_band_gap_eV": 0.97, "stable_charges": [0, -1], "transition_levels": [{"charges": "0/-1", "above_valence_band_eV": 0.15, "below_conduction_band_eV": 0.83}]}, "structure": {"origin_choice": 2, "cell": {"a": 7.005, "c": 8.461}, "sites": [["Ba", "2a", 0.25, 0.25, 0], ["Ca", "2b", 0.25, 0.25, 0.5], ["Te", "8m", 0.1091, 0.8909, 0.2734]], "relaxed_in": "r²SCAN+rVV10", "starting_structure": "a calculated one from the Alexandria database"}, "ground_state": {"method": "r²SCAN+rVV10", "program": "our DFT code", "energy_above_hull_meV_per_atom": 34, "magnetic_order": "none"}, "notes_on_the_results": {"notes": ["As the Fermi level rises through the gap, the defect's charge goes from 0 to −1. (0/−1) lies 0.15 eV above the valence-band top and 0.83 eV below the conduction-band bottom. No positive state was found to be stable in the gap (though the crossing (+1/0) lies only 0.04 eV inside the valence band).", "Counting from the valence-band top, the study from r²SCAN+rVV10's energies, in HSE06's gap of 0.9 eV, has (0/−1) shallow, about 0.03 eV from the valence-band top by a hydrogen-like model.", "At a charge of 0, with one unpaired electron and 60% of the atoms' spin on one Te, it has 2 Ca at 3.12 to 3.17 Å, 4 Te at 3.28 to 3.79 Å and 2 Ba at 3.41 to 3.46 Å, where Te had 4 Te at 2.79 to 3.82 Å, 2 Ca at 3.31 Å and 2 Ba at 3.56 Å, and lies 0.3 Å off the site. At a charge of −1, it has 2 Ca at 3.04 Å, 2 Ba at 3.40 Å and 3 Te at 3.42 to 3.54 Å, where Te had 1 Te at 2.79 Å, 2 Ca at 3.31 Å and 2 Ba at 3.56 Å, and lies 0.5 Å off the site.", "The remaining notes are on the crystal's structure and ground state.", "In r²SCAN+rVV10, a gap as narrow as this crystal's is often half the real one, or less."]}, "run_times": {"this_property": ["Our DFT code, r²SCAN DFPT permittivity and Born charges with their ground state (12 atoms, 64 k-points, further k-points of its own for the field's response): 39 s on 16 vCPUs (AMD EPYC).", "Our DFT code, RPA@r²SCAN dielectric matrix at one q-point with its ground state (12 atoms, 2 k-points, 1,732 empty bands, 150 eV screening cutoff): 47 s on 16 vCPUs (AMD EPYC).", "Our DFT code, DD-RSH-CAM single point (12 atoms, 32 k-points): 90 s on 16 vCPUs (AMD EPYC).", "Our DFT code, DD-RSH-CAM's screened stand-in single point with band energies (12 atoms, 32 k-points, bands at 1 k-point): 2.1 min on 16 vCPUs (Intel Xeon).", "Our DFT code, r²SCAN single point, 2 runs (12 atoms): 8 s (36 k-points) and 15 s (96 k-points) on 4 vCPUs.", "Our DFT code, r²SCAN single point with band energies, 3 runs (12 atoms): from 11 s (54 k-points, bands at 4 k-points) to 2.0 min (64 k-points, bands at 39 k-points) on 4 vCPUs, summing to 2.4 min.", "Our DFT code, HSE06 single point with band energies (12 atoms, 32 k-points, bands at 1 k-point): 91 s on 16 vCPUs (Intel Xeon 6975P-C).", "Our DFT code, r²SCAN DFPT Γ-point phonons, permittivity and Born charges with their ground state (12 atoms, 64 k-points, further k-points of its own for the field's response): 81 s on 16 vCPUs (AMD EPYC).", "pydefect, finite-size charge corrections, 12 runs: 2 to 3 s each on 4 vCPUs (AMD EPYC), summing to 35 s.", "Its runs, timed or not, include those on the perfect crystal, and the semilocal search for the defect's structures."]}}